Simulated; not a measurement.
{"formula": "ZrRhP", "space_group": "Pnma", "property": "thermal expansion", "method": {"name": "the quasi-harmonic approximation to first order (Grüneisen's relation), by finite displacements in r²SCAN", "program": "The DFT code for the forces and stresses, with our own scripts for the phonons and their sums", "known_error": "In our test of r²SCAN on 24 metals, mostly elements, the mean coefficient near 300 K was typically 10% from the measured one, and nine in ten were within 27%, while along an axis r²SCAN and PBEsol differed by up to 7 × 10⁻⁶/K in seven metals, and by 17 in a layered one."}, "notes": ["The phonons are frozen waves at 2 special wavevectors, in supercells of up to 24 atoms, with the crystal pulled and pushed by up to 0.8%.", "The modes and the stiffness are kept as at 0 K, so above 300 K a real crystal's coefficient usually rises further than these do.", "The full quasi-harmonic approximation, which lets the crystal soften as it swells, is no surer than the first order. Here the full approximation takes each frequency as a straight line in the strain. In our test on seven cubic crystals, a fifth to a third of its rise over the first-order value came from that simplification.", "In our test, a finer set of wavevectors typically moved the Grüneisen parameter of a group of modes by under 0.1, but by up to 0.4, and its mean frequency by up to 6%.", "The listed modes are at the volume of 0 K, and their Grüneisen parameters are for pressure from all sides. A single mode's is less sure than a group's, above all at a low frequency.", "In a metal the axes are much less sure than their mean.", "Left out are defects, melting and other changes of phase, and any anharmonicity beyond the modes' shift with strain.", "A mean coefficient is over the directions, and at one temperature unless a range is named. The bulk moduli are Reuss's bound. Those at 0 and 300 K are the static lattice's at those temperatures' volumes, so they have only the softening that comes from swelling. The modes are grouped by frequency, and their Grüneisen parameters are weighted by heat capacity. Those, the thermal pressures and any compliances are at the volume of 0 K with zero-point motion, and the mean coefficient is the thermal pressure over three times the modulus there.", "Wavevectors q are in the reciprocal axes of the conventional cell."], "caution": "The crystal's structure or ground state is in some doubt; see the notes after the results.", "values": {"mean_linear_expansion_at_300_K_1e-6_per_K": 8.6, "expansion_by_axis_at_300_K_1e-6_per_K": {"a": 9.2, "b": 7.5, "c": 9.2}, "thermal_pressure_by_axis_at_300_K_MPa_per_K": {"a": 5.2, "b": 5.2, "c": 5.6}, "compliances_at_0_K_per_TPa": {"S11": 4.73, "S22": 4.5, "S33": 3.48, "S12": -1.89, "S13": -0.96, "S23": -1.07}, "mean_linear_expansion_by_temperature_1e-6_per_K": {"100 K": 5.0, "200 K": 7.8, "300 K": 8.6, "400 K": 9.0, "500 K": 9.2, "700 K": 9.3, "1000 K": 9.4, "1300 K": 9.5}, "mean_linear_expansion_from_300_to_1000_K_1e-6_per_K": 9.2, "fully_quasi_harmonic_expansion_at_300_K_1e-6_per_K": 9.1, "mean_gruneisen_parameter_at_300_K": 2.17, "mean_frequency_by_third_of_the_modes_cm-1": {"lowest": 129, "middle": 185, "highest": 335}, "gruneisen_parameter_by_third_of_the_modes": {"lowest": 2.4, "middle": 2.1, "highest": 2.0}, "part_of_mean_expansion_by_third_of_the_modes_1e-6_per_K": {"lowest": 3.4, "middle": 2.9, "highest": 2.3}, "thermal_pressure_at_300_K_MPa_per_K": 5.3, "zero_point_swelling_percent_of_volume": 0.42, "volume_at_300_K_Å3_per_atom": 15.42, "density_at_300_K_g_per_cm3": 8.08, "static_bulk_modulus_GPa": 209, "bulk_modulus_at_0_K_GPa": 205, "bulk_modulus_at_300_K_GPa": 201, "heat_capacity_at_constant_pressure_at_300_K_J_per_K_mol_atoms": 23.0, "specific_heat_at_300_K_J_per_g_K": 0.307, "electrons_part_of_heat_capacity_J_per_K_mol_atoms": 0.1, "calculated_wavevectors": [{"at": "q = (1/2, 0, 1/2)", "percent_of_zone": 50.0, "modes_as_cm-1_and_gruneisen_parameter": [[93, 2.8], [93, 2.8], [104, 1.9], [104, 1.9], [104, 2.9], [104, 2.9], [133, 2.1], [133, 2.1], [148, 2.5], [148, 2.5], [158, 2.8], [158, 2.8], [164, 2.4], [164, 2.4], [165, 2.4], [165, 2.4], [180, 2.27], [180, 2.27], [181, 2.18], [181, 2.18], [201, 1.85], [201, 1.85], [207, 1.89], [207, 1.89], [310, 2.23], [310, 2.23], [329, 1.94], [329, 1.94], [335, 1.93], [335, 1.93], [337, 1.95], [337, 1.95], [341, 1.93], [341, 1.93], [346, 1.89], [346, 1.89]]}, {"at": "q = (1/2, 1/2, 1/2)", "percent_of_zone": 50.0, "modes_as_cm-1_and_gruneisen_parameter": [[121, 2.6], [121, 2.6], [121, 2.6], [121, 2.6], [129, 2.3], [129, 2.3], [129, 2.3], [129, 2.3], [154, 1.8], [154, 1.8], [154, 1.8], [154, 1.8], [178, 2.09], [178, 2.09], [178, 2.09], [178, 2.09], [189, 2.05], [189, 2.05], [189, 2.05], [189, 2.05], [197, 2.11], [197, 2.11], [197, 2.11], [197, 2.11], [308, 2.18], [308, 2.18], [308, 2.18], [308, 2.18], [330, 2.03], [330, 2.03], [330, 2.03], [330, 2.03], [373, 1.71], [373, 1.71], [373, 1.71], [373, 1.71]]}]}, "structure": {"cell": {"a": 6.517, "b": 3.799, "c": 7.407}, "sites": [["Zr", "4c", 0.0267, 0.25, 0.1807], ["Rh", "4c", 0.1436, 0.25, 0.5626], ["P", "4c", 0.2605, 0.25, 0.878]], "relaxed_in": "r²SCAN", "starting_structure": "a calculated one from the Materials Project"}, "ground_state": {"method": "r²SCAN", "program": "dft", "energy_above_hull_meV_per_atom": 0, "magnetic_order": "none"}, "notes_on_the_results": {"notes": ["The wavevectors were chosen by the learned potentials PET-OMAD and PET-MAD, which give 9.4 and 7.6 × 10⁻⁶/K for the mean coefficient at 300 K, on structures that the potentials relaxed and DFT didn't. In our tests such a set typically missed a denser one's mean coefficient by 1%, and one time in ten by 4%, and an axis by three times as much.", "No mode at these wavevectors has a negative Grüneisen parameter.", "In DFT the crystal has no imaginary mode at the wavevectors that were calculated for these numbers, near the volume that zero-point motion gives it. The electrons are smeared by 0.25 eV, which can hide an instability that comes from states near the Fermi level. The crystal is stable throughout the zone in the learned potentials PET-OMAD, PET-MAD and PET-OMat, on structures that the potentials relaxed and DFT didn't.", "A separate calculation of its harmonic spectrum, by frozen waves, found no imaginary mode at its own wavevectors.", "The remaining notes are on the crystal's structure and ground state.", "The ground state's bands, in r²SCAN, touch or overlap only slightly, and that functional can close a real gap."]}, "run_times": {"this_property": ["The learned potential PET-OMAD, relaxation, and quasi-harmonic phonons in supercells (12-atom unit cell): 1.9 min on 4 vCPUs (AMD EPYC).", "The learned potential PET-MAD, relaxation, and quasi-harmonic phonons in supercells (12-atom unit cell): 2.8 min on 4 vCPUs (AMD EPYC).", "The learned potential PET-OMat, relaxation, and quasi-harmonic phonons in supercells (12-atom unit cell): 1.9 min on 4 vCPUs (AMD EPYC).", "r²SCAN single point, 28 runs (12 atoms, 320 k-points): 20 to 35 s each on 4 vCPUs (Intel Xeon), summing to 14 min.", "r²SCAN single point, 66 runs (24 atoms): from 14 s to 90 s (both of those: 80 k-points) on 16 vCPUs, summing to 30 min.", "Together these used 9.4 vCPU-hours."]}}